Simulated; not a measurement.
{"formula": "GaCrGeO6", "space_group": "P4_2nm", "property": "orbital make-up of the electronic states", "method": {"name": "r²SCAN+U (U = 1 eV on Cr), with Löwdin's projections of the states", "program": "our DFT code", "known_error": "In our tests on eleven compounds of Cr to Ni, VASP's U, which acts on other orbitals than our DFT code's, gave the d states 1 to 9 points more of the valence edge, in one made the lowest empty state another band's, and moved the d states' centre up by up to 0.4 eV and the anion's p down by up to 0.6 in the five where those were compared, while another choice of orbitals often changes a share by 10 to 60% of itself."}, "notes": ["Our DFT code projects the states on free atoms' orbitals, made orthogonal by Löwdin's method, and our own script averages over energy, so counts and shares are approximate.", "A shell's centre is the mean energy of the middle 80% of its filled states, over all its element's atoms, and its marks are the means around their 10% and 90% points. Its count includes its share of the bonds, so a formally empty shell has one too.", "What a shell has below the lowest energy that is counted, as in the 2s bands of N, O and F, is left out, so its count can be short.", "Energies are from the Fermi level, and states are counted down to −12 eV, or −17 for Ga 4s and Ge 4s. A shell may have gaps between its marks, so its centre is a mean and needn't be a level. Weight in a distant band can pull a mark far out, and the centre too.", "The U lowers the filled states of the shell that it acts on and raises the empty ones, so these figures depend on its size.", "Densities of states are of both spins, and are converged to about 5%, except beside narrow peaks and in dips. Those at the Fermi level are averaged over about 0.1 eV, so beside a steep edge they take in its tail.", "The rest of the states lies in shells that aren't named, such as most elements' outer s, or in no orbital, as between the atoms. Most metals' empty p shells aren't projected on, so their neighbours' counts and shares take in part of that weight.", "The remaining notes are on the crystal's structure and ground state.", "r²SCAN+U can choose the wrong magnetic order, or give one to a crystal that really has none."], "caution": "The crystal's structure or ground state is in some doubt; see the notes after the results.", "structure": {"cell": {"a": 4.425, "c": 8.733}, "sites": [["Ga", "2a", 0, 0, 0], ["Cr", "2a", 0, 0, 0.3337], ["Ge", "2a", 0, 0, 0.667], ["O", "4c", 0.1889, 0.1889, 0.4978], ["O", "4c", 0.1996, 0.1996, 0.1717], ["O", "4c", 0.2031, 0.2031, 0.8274]], "relaxed_in": "r²SCAN+U (U = 1 eV on Cr)", "starting_structure": "a calculated one from the Alexandria database"}, "values": {"filled_shells": {"Ga 4s": {"electrons_per_atom": 0.5, "centre_eV": -6.51, "lower_mark_eV": -8.3, "upper_mark_eV": -3.2}, "Ga 4p": {"electrons_per_atom": 0.7, "centre_eV": -4.56, "lower_mark_eV": -6.7, "upper_mark_eV": -2.1}, "Cr 3d": {"electrons_per_atom": 3.9, "centre_eV": -3.85, "lower_mark_eV": -6.5, "upper_mark_eV": -1.4}, "Ge 4s": {"electrons_per_atom": 0.6, "centre_eV": -8.19, "lower_mark_eV": -8.9, "upper_mark_eV": -4.7}, "Ge 4p": {"electrons_per_atom": 0.9, "centre_eV": -5.23, "lower_mark_eV": -6.8, "upper_mark_eV": -2.7}, "O 2p": {"electrons_per_atom": 4.9, "centre_eV": -3.28, "lower_mark_eV": -6.6, "upper_mark_eV": -1.0}}, "states_at_the_fermi_level_per_eV_per_atom": 0.051, "mean_states_per_eV_per_atom_in_ranges_from_the_fermi_level": {"−1.5 to 0 eV": 0.52, "−0.3 to 0 eV": 0.043, "0 to 0.3 eV": 0.19, "0 to 1.5 eV": 0.15}, "shares_at_the_fermi_level_percent": {"O 2p": 55, "Cr 3d": 40, "Ga 4p": 1, "Ge 4p": 1, "the rest": 3}, "states_at_the_fermi_level_per_eV_per_atom_of_its_element": {"Ga 4s": 0.001, "Ga 4p": 0.006, "Cr 3d": 0.18, "Ge 4s": 0.0, "Ge 4p": 0.006, "O 2p": 0.042}}, "ground_state": {"method": "r²SCAN+U", "program": "our DFT code", "energy_above_hull_meV_per_atom": 91, "magnetic_order": "ferromagnetic", "kind_of_order_is_decided_in_this_method": false}, "notes_on_the_results": {"notes": ["Within 1.5 eV of the Fermi level the density of states, per eV and atom and averaged over about 0.1 eV, is highest (0.98) at −1.35 eV. Unaveraged, it is under 0.002, as in a gap or a very light band, from about +0.97 to +1.52 eV.", "The remaining notes are on the crystal's structure and ground state.", "The magnetic order is undecided, since the lowest states are too close to rank with confidence.", "The electrons with a U may settle in several states, and this is the lowest that a search found in this cell.", "The crystal comes out as a metal with its U, which suits insulators: a U favours moments, and an order of charges or orbitals that would open a gap can be missed."]}, "run_times": {"this_property": ["Our DFT code, r²SCAN+U single point with density of states (18 atoms, 256 k-points, 1,800-point k-mesh for the density of states, spin-polarised): 59 s on 16 vCPUs (AMD EPYC)."]}}